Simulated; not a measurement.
{"material": "amorphous SiO₂/largely crystalline HfO₂ with an oxide layer of 50% La and 50% Y", "family": "dipole layers between amorphous silica and largely crystalline hafnia", "design": {"dopant": "Y", "codopant": "La", "share": 50}, "added_cations_1e14_per_cm2": {"La": 3.63, "Y": 3.63}, "method": "Learned potentials made this structure. NEP89 quenched the two films, and PET-MAD relaxed them, and then, with every mass set to 25 u, melted the middle of the stack at 5000 K, held it at 3200 K for 4.5 ps, cooled it to 1400 K in 9 ps and then to 100 K, and relaxed it. r²SCAN at 500 eV (PAW, Γ point, dipole correction) then relaxed it for up to 12 steps, towards 0.12 eV/Å. Atoms tagged 0 stayed where the potentials put them, and those tagged 2 moved as one body. The undoped stacks' and crystalline oxides' values were calculated beforehand in the DFT code, with the same PAW files. A threshold shift is the vacuum step of a blank, which is the same stack with a layer of HfO₂, less this stack's.", "check_against_measurements": "This method missed its check: for six elements, differences between mean shifts were 0.32 V off, where 0.25 was allowed and predicting no change gives 0.44. That supports a large change's direction, and not its size. The other quantities are unchecked. Measured with Y alone, in other stacks: −0.14 V for 0.1 nm of its oxide, and −0.22 V for 0.7 nm (Zheng et al., IEEE Transactions on Electron Devices, 2022).", "limits": "There is no silicon channel, gate metal or fixed charge, and the layer was put at the interface by hand. The potentials have no explicit long-range electrostatics. PET-MAD's energies favour large dipoles more than r²SCAN's do, so it probably exaggerates differences between layers. The slab's free faces can set its gap. The melt's height is fixed by an assumed volume for each oxide, which the added thickness mostly repeats.", "note": "This is one small glass. Its step scatters from glass to glass by 0.6 to 1.2 V, depending on the layer, so only the mean of many is a prediction. A state's shares are as the DFT code divides it among the atoms, and another division would give other shares.", "zero_of_the_shifts": "The blank only adds HfO₂ to HfO₂, which should shift nothing, yet its vacuum step lies 0.26 ± 0.05 V from that of the stack with no layer, for an unknown cause. So the zero of these shifts is unsure by about that much, and those from the blank were mostly more negative than the measured ones.", "threshold_shift_of_all_cells_V": {"mean": -0.47, "standard_error": 0.073, "cells": 127, "mean_from_the_stack_with_no_layer": -0.209}, "r2SCAN": {"vacuum_step_hafnia_less_silica_eV": -1.166, "slab_gap_eV": 4.0, "highest_filled_state_shares": {"O": 0.93, "Si": 0.0, "Hf": 0.03, "La": 0.03, "Y": 0.01}, "lowest_empty_state_shares": {"O": 0.43, "Si": 0.0, "Hf": 0.56, "La": 0.0, "Y": 0.0}, "threshold_shift_V": -0.656, "largest_force_left_eV_per_angstrom": 0.111, "dopants": {"La": {"effective_coordination_number": 5.39, "oxygen_bond_angstrom": 2.418, "share_of_its_oxygens_on_Si": 0.32, "share_of_its_oxygens_on_Hf": 0.74}, "Y": {"effective_coordination_number": 5.09, "oxygen_bond_angstrom": 2.264, "share_of_its_oxygens_on_Si": 0.25, "share_of_its_oxygens_on_Hf": 0.7}}, "Si_O_Si_bridges": 44, "oxygens_on_one_Si": 8, "O_O_bonds": 0}, "structure_from_the_learned_potentials": {"cell_angstrom": [10.5, 10.5, 29.0], "elements": "O O Si O O O O O O Si Si Si Si O O Si O Si O O O Si Si O O Si O O Si O O O O Si O Si Si O O Si O O O O O O O O Si O O O Si O O O O Si Si Si Si O Si Si O O O O O Si O O Hf O O Hf O Hf Hf O O O Hf Hf O O Hf O Hf O Hf O O O Hf O Hf O O O O O Hf O O O O O O O O O O O O O O O O Hf O O Hf Hf O O O Hf O O Hf Hf O O O Hf O O Hf Hf O Hf Hf Hf La La Y O Y Y O O Y O O O O O O La O O La O", "tags": "11001001010010001110111011101010100111100110100101100101011000010011101021212121212121112222221211111221222211121111211111121122221122221221212211111111111111111111", "positions_angstrom": [[9.884, 2.426, 12.378], [4.303, 8.541, 9.698], [0.344, 5.976, 5.998], [9.718, 9.804, 5.187], [3.485, 3.391, 9.927], [4.152, 6.838, 7.685], [7.251, 0.693, 5.071], [8.814, 4.373, 11.009], [0.529, 8.757, 7.306], [7.219, 9.796, 12.948], [0.458, 9.596, 8.678], [3.5, 6.407, 6.258], [5.89, 5.036, 11.736], [6.832, 5.11, 6.548], [0.654, 3.058, 7.73], [5.507, 4.121, 6.417], [7.044, 10.361, 9.537], [9.569, 8.52, 11.151], [7.864, 5.648, 8.908], [6.113, 8.684, 7.691], [1.309, 2.284, 10.29], [5.0, 3.203, 9.459], [8.258, 5.787, 10.474], [4.323, 5.068, 5.802], [2.17, 8.772, 16.094], [2.912, 0.253, 12.932], [2.557, 6.402, 13.528], [5.189, 3.599, 7.925], [0.37, 2.078, 9.002], [5.562, 2.706, 5.545], [6.066, 4.159, 13.068], [8.28, 10.356, 7.275], [8.611, 2.836, 15.376], [6.818, 10.139, 7.958], [4.544, 0.043, 5.155], [2.499, 2.943, 11.116], [2.833, 5.9, 12.019], [6.982, 6.172, 11.422], [9.759, 9.302, 9.716], [5.759, 1.071, 5.708], [3.595, 9.379, 7.306], [2.504, 7.055, 10.943], [5.321, 1.685, 9.924], [9.48, 6.137, 6.928], [2.196, 4.385, 11.85], [8.721, 3.647, 7.279], [3.735, 7.748, 5.296], [1.789, 9.203, 9.553], [0.486, 8.895, 5.672], [9.406, 2.222, 9.649], [9.277, 6.987, 10.689], [1.92, 6.02, 6.476], [4.563, 8.34, 8.11], [10.059, 0.394, 16.031], [1.916, 9.595, 5.227], [5.876, 4.186, 10.372], [0.292, 7.362, 5.102], [2.895, 8.601, 10.534], [6.531, 0.899, 10.648], [8.717, 0.44, 5.803], [3.476, 9.358, 5.677], [0.119, 4.393, 5.52], [10.071, 3.192, 6.514], [8.971, 2.758, 11.136], [9.642, 1.796, 5.802], [0.574, 0.648, 8.302], [3.158, 9.548, 11.849], [3.004, 1.791, 12.215], [7.506, 2.023, 11.287], [8.234, 5.179, 7.416], [0.293, 8.47, 12.156], [5.866, 0.78, 7.304], [6.57, 5.866, 22.402], [6.715, 3.186, 19.582], [4.821, 6.979, 22.111], [8.563, 4.047, 19.882], [6.569, 4.493, 23.874], [5.067, 4.644, 19.614], [1.323, 3.202, 23.502], [7.882, 7.151, 16.967], [3.072, 4.493, 23.873], [6.357, 0.558, 20.229], [8.322, 8.452, 23.498], [6.532, 7.996, 15.642], [1.324, 9.707, 21.915], [4.02, 0.25, 14.184], [8.144, 0.933, 16.054], [10.313, 3.14, 19.763], [3.07, 5.866, 22.4], [3.071, 9.743, 23.874], [10.071, 0.619, 22.398], [10.071, 4.495, 23.875], [3.072, 2.052, 23.929], [6.572, 7.302, 23.927], [1.315, 8.43, 19.935], [1.323, 4.457, 21.918], [2.77, 3.429, 16.6], [9.954, 5.668, 20.368], [10.159, 7.126, 15.225], [4.645, 0.132, 18.018], [4.069, 3.275, 14.982], [8.32, 4.457, 21.919], [8.322, 3.202, 23.502], [1.301, 6.763, 18.779], [10.071, 2.054, 23.926], [3.07, 7.302, 23.924], [4.821, 1.73, 22.112], [10.071, 7.305, 23.926], [8.321, 9.26, 11.905], [9.053, 8.332, 19.188], [6.451, 8.632, 19.473], [8.32, 9.707, 21.914], [1.103, 9.7, 18.565], [9.965, 0.413, 20.294], [7.674, 0.49, 13.978], [4.755, 8.469, 16.386], [8.321, 6.981, 22.11], [3.175, 5.38, 20.225], [6.802, 5.637, 20.347], [5.949, 1.741, 18.288], [3.088, 0.558, 20.296], [4.576, 3.253, 18.212], [3.488, 10.234, 16.159], [6.571, 0.616, 22.401], [7.95, 0.893, 18.171], [1.942, 3.487, 18.499], [10.07, 9.745, 23.868], [1.322, 8.452, 23.498], [4.821, 9.704, 21.917], [1.323, 1.734, 22.111], [8.205, 10.077, 19.746], [1.227, 4.837, 19.747], [4.822, 4.455, 21.916], [6.572, 2.052, 23.928], [6.572, 9.743, 23.873], [4.822, 8.45, 23.5], [3.277, 8.296, 19.691], [8.321, 1.733, 22.11], [3.071, 0.616, 22.402], [7.393, 6.944, 18.866], [1.321, 6.982, 22.109], [4.684, 9.74, 19.831], [10.07, 5.867, 22.402], [4.822, 3.201, 23.5], [0.282, 1.999, 14.418], [9.995, 8.685, 16.891], [1.283, 1.382, 19.153], [1.553, 10.469, 13.724], [4.487, 5.333, 14.544], [1.19, 8.079, 14.018], [2.478, 1.326, 16.779], [6.512, 8.609, 13.75], [3.412, 7.109, 17.647], [5.372, 6.205, 18.383], [1.067, 3.689, 15.684], [6.164, 1.663, 16.292], [7.762, 9.47, 16.199], [3.314, 5.423, 16.417], [8.438, 5.054, 18.2], [8.713, 5.15, 15.854], [6.435, 6.028, 15.159], [4.464, 5.761, 12.061], [5.762, 2.057, 13.948], [6.07, 0.098, 12.002]]}, "structure_after_r2SCAN": {"cell_angstrom": [10.5, 10.5, 29.0], "elements": "O O Si O O O O O O Si Si Si Si O O Si O Si O O O Si Si O O Si O O Si O O O O Si O Si Si O O Si O O O O O O O O Si O O O Si O O O O Si Si Si Si O Si Si O O O O O Si O O Hf O O Hf O Hf Hf O O O Hf Hf O O Hf O Hf O Hf O O O Hf O Hf O O O O O Hf O O O O O O O O O O O O O O O O Hf O O Hf Hf O O O Hf O O Hf Hf O O O Hf O O Hf Hf O Hf Hf Hf La La Y O Y Y O O Y O O O O O O La O O La O", "tags": "11001001010010001110111011101010100111100110100101100101011000010011101021212121212121112222221211111221222211121111211111121122221122221221212211111111111111111111", "positions_angstrom": [[9.91, 2.434, 12.287], [4.297, 8.545, 9.696], [0.344, 5.976, 5.998], [9.718, 9.804, 5.187], [3.482, 3.469, 9.95], [4.152, 6.838, 7.685], [7.251, 0.693, 5.071], [8.779, 4.42, 11.025], [0.529, 8.757, 7.306], [7.166, 9.862, 12.897], [0.458, 9.596, 8.678], [3.5, 6.407, 6.258], [5.838, 5.101, 11.676], [6.832, 5.11, 6.548], [0.654, 3.058, 7.73], [5.507, 4.121, 6.417], [7.038, 10.392, 9.528], [9.537, 8.583, 11.13], [7.892, 5.686, 8.902], [6.113, 8.684, 7.691], [1.343, 2.24, 10.246], [4.982, 3.235, 9.459], [8.237, 5.838, 10.479], [4.323, 5.068, 5.802], [1.899, 8.767, 16.008], [2.907, 0.288, 12.894], [2.477, 6.444, 13.415], [5.189, 3.599, 7.925], [0.371, 2.075, 8.989], [5.562, 2.706, 5.545], [6.005, 4.26, 13.026], [8.28, 10.356, 7.275], [8.412, 2.887, 15.233], [6.818, 10.139, 7.958], [4.544, 0.043, 5.155], [2.463, 2.972, 11.094], [2.747, 5.921, 11.915], [6.931, 6.238, 11.374], [9.722, 9.294, 9.663], [5.759, 1.071, 5.708], [3.595, 9.379, 7.306], [2.421, 7.083, 10.848], [5.284, 1.711, 9.9], [9.48, 6.137, 6.928], [2.084, 4.418, 11.778], [8.721, 3.647, 7.279], [3.735, 7.748, 5.296], [1.792, 9.246, 9.531], [0.486, 8.895, 5.672], [9.407, 2.284, 9.609], [9.271, 7.018, 10.76], [1.92, 6.02, 6.476], [4.563, 8.34, 8.11], [9.86, 0.529, 16.17], [1.916, 9.595, 5.227], [5.895, 4.209, 10.342], [0.292, 7.362, 5.102], [2.877, 8.626, 10.509], [6.51, 0.947, 10.611], [8.717, 0.44, 5.803], [3.476, 9.358, 5.677], [0.119, 4.393, 5.52], [10.071, 3.192, 6.514], [8.956, 2.802, 11.093], [9.642, 1.796, 5.802], [0.574, 0.648, 8.302], [3.123, 9.574, 11.822], [2.98, 1.826, 12.192], [7.494, 2.068, 11.233], [8.234, 5.179, 7.416], [0.298, 8.636, 12.085], [5.866, 0.78, 7.304], [6.206, 5.913, 22.18], [6.327, 3.273, 19.424], [4.457, 7.027, 21.889], [8.21, 4.079, 19.664], [6.205, 4.54, 23.652], [4.726, 4.737, 19.395], [0.958, 3.25, 23.28], [7.678, 7.241, 16.812], [2.708, 4.541, 23.651], [5.991, 0.614, 20.031], [7.957, 8.5, 23.276], [6.303, 8.111, 15.536], [0.96, 9.755, 21.693], [4.046, 0.287, 14.097], [7.947, 1.044, 16.043], [9.96, 3.19, 19.518], [2.706, 5.913, 22.178], [2.706, 9.79, 23.652], [9.707, 0.667, 22.176], [9.707, 4.543, 23.653], [2.707, 2.1, 23.707], [6.207, 7.35, 23.705], [1.006, 8.492, 19.766], [0.958, 4.504, 21.696], [2.537, 3.508, 16.41], [9.572, 5.71, 20.137], [9.954, 7.164, 15.045], [4.306, 0.204, 17.791], [3.906, 3.338, 14.841], [7.955, 4.505, 21.697], [7.957, 3.249, 23.28], [0.944, 6.838, 18.584], [9.707, 2.102, 23.704], [2.706, 7.349, 23.703], [4.457, 1.778, 21.89], [9.707, 7.353, 23.704], [8.294, 9.334, 11.875], [8.752, 8.391, 19.041], [6.138, 8.71, 19.227], [7.955, 9.754, 21.692], [0.8, 9.74, 18.39], [9.629, 0.462, 20.088], [7.626, 0.539, 13.931], [4.478, 8.532, 16.183], [7.956, 7.029, 21.888], [2.817, 5.437, 19.996], [6.463, 5.708, 20.143], [5.612, 1.83, 18.133], [2.733, 0.603, 20.07], [4.23, 3.333, 18.01], [3.188, 10.285, 15.958], [6.206, 0.664, 22.18], [7.645, 1.074, 18.105], [1.583, 3.561, 18.257], [9.706, 9.793, 23.646], [0.958, 8.5, 23.276], [4.456, 9.751, 21.695], [0.958, 1.781, 21.889], [7.866, 10.129, 19.557], [0.872, 4.9, 19.509], [4.458, 4.502, 21.694], [6.208, 2.1, 23.706], [6.208, 9.791, 23.651], [4.457, 8.497, 23.278], [2.967, 8.339, 19.496], [7.957, 1.781, 21.888], [2.706, 0.664, 22.18], [7.114, 7.001, 18.685], [0.956, 7.03, 21.888], [4.346, 9.801, 19.603], [9.706, 5.915, 22.18], [4.458, 3.249, 23.278], [0.12, 1.969, 14.396], [9.75, 8.709, 16.765], [0.894, 1.431, 18.868], [1.61, 10.487, 13.808], [4.331, 5.394, 14.447], [1.075, 8.049, 13.958], [2.197, 1.414, 16.519], [6.436, 8.66, 13.645], [3.096, 7.196, 17.445], [5.074, 6.283, 18.172], [0.862, 3.777, 15.444], [5.972, 1.803, 16.18], [7.501, 9.594, 16.163], [3.056, 5.494, 16.242], [8.066, 5.071, 17.98], [8.484, 5.229, 15.633], [6.231, 6.152, 15.04], [4.373, 5.767, 11.93], [5.68, 2.142, 13.864], [6.025, 0.161, 11.955]]}, "run_times": ["melt and quench of 2 cells with the learned potential PET-MAD, 64 runs (164 atoms): 2,555 to 6,030 s each on 4 vCPUs (AMD EPYC, Intel Xeon).", "r²SCAN relaxation, 128 runs (164 atoms): 91 to 1,056 s each on 16 vCPUs (AMD EPYC, Intel Xeon).", "HSE06 single point, 4 runs (164 atoms): 394 to 1,043 s each on 16 vCPUs (AMD EPYC, Intel Xeon)."]}